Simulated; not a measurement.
{"formula": "FeF3", "space_group": "Cmcm", "property": "lattice thermal conductivity", "of": {"temperature_K": 300}, "method": {"name": "the phonons' Boltzmann equation with three-phonon, four-phonon and isotope scattering but none by spins, and wave-like tunnelling between branches, on forces from r²SCAN+U", "program": "The DFT code, phono3py 4.13 and FourPhonon 1.3, with our own scripts for the force constants", "known_error": "In our test of r²SCAN near 300 K on 44 crystals that are bonded in three dimensions, it lay typically 13% above single crystals' measured values and 50% above polycrystals', and one in ten was off by a factor of 2. None of those was a metal or a magnet, or held hydrogen."}, "notes": ["The conductivity is a mean over directions, for the perfect lattice as it is at 0 K, whether or not that survives to this temperature.", "The force constants were fitted to the forces in 30 randomly displaced supercells, with Born charges found by perturbation theory with PBEsol+U, on the crystal as relaxed in that, with a U of 3.5 eV on Fe.", "The strongest bonds set the cubic forces' share, which says little of a loosely held atom.", "The carriers' medians are weighted by the heat that each mode carries, and that of the free path needn't be the product of the other two. These medians follow whichever modes still carry the heat, so more scattering can raise them.", "Branches are counted from the lowest at each wavevector.", "The phonons' mesh has 294 wavevectors, and a listed mode's share of the heat is that of all its equivalent wavevectors together. The modes nearest Γ also stand for the longer waves that the mesh misses, so their shares, and those of the lowest frequencies, depend on the mesh.", "Tunnelling between branches is in the conductivity, and is left out of the shares of the heat and of the medians.", "An element's sites are numbered in the order in which the structure lists them.", "The heat capacity and the diffusivity too are the vibrations' alone.", "Wavevectors q are in the reciprocal axes of the conventional cell.", "The remaining notes are on the crystal's structure and ground state.", "In our tests on five chlorides and bromides, the gap in r²SCAN with a U was up to 1.5 eV too narrow. We have tested no fluoride, whose gap may be several eV too narrow.", "r²SCAN+U can choose the wrong magnetic order, or give one to a crystal that really has none."], "caution": "The crystal's structure or ground state is in some doubt; see the notes after the results.", "values": {"conductivity_W_per_m_K": 3.5, "conductivity_by_axis_W_per_m_K": {"a": 3.4, "b": 2.8, "c": 4.3}, "isotopically_pure_conductivity_W_per_m_K": 3.5, "conductivity_in_100_nm_grains_W_per_m_K": 3.0, "conductivity_by_axis_within_one_100_nm_grain_W_per_m_K": {"a": 2.9, "b": 2.5, "c": 3.8}, "frequency_below_which_heat_is_carried_in_100_nm_grains_cm-1": {"50%": 94, "90%": 355}, "percent_of_heat_by_the_lowest_three_branches_in_100_nm_grains": 42, "lattice_thermal_diffusivity_mm2_per_s": 1.5, "isochoric_heat_capacity_MJ_per_m3_K": 2.31, "heat_carriers": {"median_free_path_nm": 7.3, "median_speed_km_per_s": 2.5, "median_lifetime_ps": 2.8, "percent_of_heat_capacity_that_carries_half_the_heat": 3.1}, "frequency_below_which_heat_is_carried_cm-1": {"50%": 79, "90%": 347}, "percent_of_heat_by_frequency_cm-1": {"0 to 50": 30, "50 to 100": 30, "100 to 150": 12, "150 to 200": 4, "200 to 250": 6, "250 to 300": 4, "300 to 350": 5, "350 to 400": 6, "over 400": 4}, "percent_of_heat_by_branch": {"1": 23, "2": 18, "3": 9, "4": 3, "5": 3, "6": 2, "7 to 72": 42}, "modes_that_carry_the_most_heat": [{"branch": 1, "at": "q = (1/7, 0, 0)", "equivalent_wavevectors": 2, "frequency_cm-1": 16, "speed_km_per_s": 2.5, "lifetime_ps": 90, "percent_of_heat": 2.5}, {"branch": 2, "at": "q = (0, 0, 1/7)", "equivalent_wavevectors": 2, "frequency_cm-1": 17, "speed_km_per_s": 2.5, "lifetime_ps": 78, "percent_of_heat": 2.3}, {"branch": 1, "at": "q = (0, 0, 1/7)", "equivalent_wavevectors": 2, "frequency_cm-1": 16, "speed_km_per_s": 2.5, "lifetime_ps": 68, "percent_of_heat": 1.9}, {"branch": 1, "at": "q = (1/7, 1/3, 0)", "equivalent_wavevectors": 4, "frequency_cm-1": 27, "speed_km_per_s": 2.4, "lifetime_ps": 31, "percent_of_heat": 1.8}, {"branch": 1, "at": "q = (0, 1/3, 0)", "equivalent_wavevectors": 2, "frequency_cm-1": 22, "speed_km_per_s": 2.5, "lifetime_ps": 40, "percent_of_heat": 1.7}, {"branch": 1, "at": "q = (1/7, 0, 1/7)", "equivalent_wavevectors": 4, "frequency_cm-1": 29, "speed_km_per_s": 3.4, "lifetime_ps": 18, "percent_of_heat": 1.6}, {"branch": 2, "at": "q = (1/7, 1/3, 1/7)", "equivalent_wavevectors": 8, "frequency_cm-1": 45, "speed_km_per_s": 4.1, "lifetime_ps": 5.7, "percent_of_heat": 1.6}, {"branch": 3, "at": "q = (1/7, 0, 1/7)", "equivalent_wavevectors": 4, "frequency_cm-1": 43, "speed_km_per_s": 4.8, "lifetime_ps": 8.5, "percent_of_heat": 1.6}], "heat_capacity_weighted_anharmonic_linewidth_percent_of_frequency": 3.1, "cubic_forces_at_classical_thermal_displacements_percent_of_harmonic": 19, "four_phonon_percent_of_heat_carrying_phonons_scattering": 14, "tunnelling_percent_of_conductivity": 20}, "structure": {"cell": {"a": 7.43, "b": 12.749, "c": 7.531}, "sites": [["Fe", "4a", 0, 0, 0], ["Fe", "8d", 0.25, 0.25, 0], ["F", "4c", 0, 0.0346, 0.25], ["F", "8f", 0, 0.2835, 0.0417], ["F", "8g", 0.2181, 0.7218, 0.25], ["F", "16h", 0.1836, 0.105, 0.5399]], "relaxed_in": "r²SCAN+U (U = 2.5 eV on Fe)", "starting_structure": "a calculated one from the Materials Project"}, "ground_state": {"method": "r²SCAN+U", "program": "dft", "energy_above_hull_meV_per_atom": 16, "magnetic_order": "antiferromagnetic"}, "notes_on_the_results": {"notes": ["The forces are those of the antiferromagnetic state that was calculated, at 0 K. Its spins then have less symmetry than the crystal, so the fit averages the force constants over their domains, and misses the harmonic forces by 0.3%. Heat that the spins carry is left out, and so is their scattering of phonons. That scattering would lower the lattice's part, above all where the spins are disordered. In our test at 300 K, MnF₂, MnO and MnTe, and NiO and Fe₂O₃ with a U, came out at 0.7 to 1.4 times their measured conductivities, but Cr₂O₃ at 3.4 times.", "The conductivity would be 16% higher without four-phonon scattering, and 2% lower in the relaxation-time approximation.", "Our own correction for the longest sound waves, which phono3py's mesh samples poorly, gives 7% of the conductivity.", "The grains' walls are taken to scatter every phonon. The conductivity in grains includes 0.69 W/(m K) of tunnelling, which was calculated again with the walls' scattering added to the modes' widths. The values by axis within one grain include tunnelling.", "Tunnelling isn't calculated again for the mean values without four-phonon scattering and with one isotope of each element, but is held at 0.69 W/(m K).", "By the fitted force constants, the lowest optical mode at Γ is 68 cm⁻¹, with 100% of its kinetic energy on F (57% on F4 and 23% on F3); and the lowest mode of the waves that double the cell, at q = (1/2, 1/2, 0), is 42 cm⁻¹, with 54% of its kinetic energy on F (24% on F4 and 11% on F3) and 46% on Fe (23% on Fe1 and 23% on Fe2). A mode can be low because its atoms are heavy, so these shares needn't show which atom is held most loosely.", "A separate calculation of its harmonic spectrum, by frozen waves, found no imaginary mode at its own wavevectors.", "The remaining notes are on the crystal's structure and ground state.", "The crystal lies 16 meV per atom above another structure of this formula, a measured one (COD 1000476) in space group R-3c.", "A non-collinear magnetic order, of which none was calculated, is likely to be lower."]}, "run_times": {"this_property": ["Drawing of randomly displaced supercells: 4 s on 4 vCPUs (AMD EPYC).", "r²SCAN+U single point, 34 runs (spin-polarised): from 20 s (144 atoms, 2 k-points) to 4.0 min (240 atoms, 2 k-points) on 16 vCPUs, summing to 56 min.", "PBEsol+U single point (48 atoms, 18 k-points, spin-polarised): 53 s on 4 vCPUs (Intel Xeon).", "PBEsol+U single point (48 atoms, 75 k-points, spin-polarised): 51 s on 16 vCPUs (Intel Xeon).", "PBEsol+U relaxation (48 atoms, 18 k-points, spin-polarised, 5 steps): 40 s on 16 vCPUs (Intel Xeon).", "PBEsol+U single point with band energies, 3 runs (48 atoms, 75 k-points, spin-polarised): from 57 s (bands at 7 k-points) to 99 s (bands at 38 k-points) on 16 vCPUs (Intel Xeon), summing to 4.1 min.", "PBEsol+U DFPT permittivity and Born charges with their ground state (48 atoms, 24 k-points, further k-points of its own for the field's response, spin-polarised): 2.2 min on 16 vCPUs (Intel Xeon).", "phono3py and FourPhonon, phonon Boltzmann transport with three-phonon scattering and randomly sampled four-phonon processes, after a fit of force constants to given forces (24 atoms, 294 three-phonon q-points): 4.5 min on 16 vCPUs (Intel Xeon).", "Together these used 18 vCPU-hours."]}}